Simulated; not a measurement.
{"formula": "La5AgTe8", "space_group": "I-4", "property": "refractive index and optical absorption", "method": {"name": "r²SCAN with spin–orbit coupling, by independent particles, with the shift that would give HSE06's gap without the coupling, and without excitons, local fields or phonons", "program": "dft", "known_error": "In our tests it missed 15 measured gaps of compounds of Tl, Pb or Bi by 0.4 eV on average, mostly too low, and eight refractive indices were 4% too high."}, "notes": ["Each transition is smeared by 0.1 eV, which limits how well an onset is placed.", "r²SCAN misplaces the f levels of La, so the transitions from or to them are unreliable.", "The onsets share the error of HSE06's gap. In our tests on 80 compounds of Cu or Ag, HSE06 missed the measured gap by 0.35 eV on average, and was usually too narrow.", "The remaining notes are on the crystal's structure and ground state.", "r²SCAN+rVV10 puts Cu's and Ag's filled d levels too high, so such a compound's gap is typically 0.6 to 1.1 eV too narrow, and can close.", "With spin–orbit coupling a gap in r²SCAN+rVV10 is usually too narrow, so it needn't be nearer the real one than the gap without."], "values": {"refractive_index_at_long_wavelengths": 3.27, "electronic_permittivity": 10.7, "refractive_index_at_589_nm": 4.18, "refractive_index_at_589_nm_by_polarisation": {"across c": 4.25, "along c": 4.04}, "birefringence_at_long_wavelengths": 0.043, "birefringence_at_589_nm": 0.209, "abbe_number": null, "onset_of_direct_absorption_at_1_per_μm_eV": 1.62, "onset_above_band_gap_eV": 0.29, "onset_of_direct_absorption_at_10_per_μm_eV": 2.04, "direct_absorption_at_589_nm_per_μm": 13, "efficiency_of_an_ideal_solar_cell_0.5_μm_thick_by_direct_absorption_percent": 26.4}, "structure": {"cell": {"a": 9.544, "c": 9.797}, "sites": [["Ag", "2a", 0, 0, 0], ["La", "2c", 0, 0.5, 0.25], ["La", "8g", 0.1267, 0.2518, 0.6318], ["Te", "8g", 0.0682, 0.313, 0.9571], ["Te", "8g", 0.0784, 0.1796, 0.3136]], "relaxed_in": "r²SCAN+rVV10", "starting_structure": "a calculated one from the Alexandria database"}, "ground_state": {"method": "r²SCAN+rVV10", "program": "dft", "energy_above_hull_meV_per_atom": 35, "magnetic_order": "none"}, "notes_on_the_results": {"notes": ["Every transition is moved up by 0.24 eV, which without the coupling would make the least direct gap 1.59 eV, as in HSE06. The coupling narrows r²SCAN's least direct gap by 0.26 eV, to 1.10 eV, which the shift makes 1.33 eV. The band gap is taken as 1.33 eV too, since the change in r²SCAN's would leave the one in HSE06 at 1.34 eV, above that direct gap.", "Some polarisation reaches 1 per μm at 1.53 eV, and at 1.71 eV all of them do, a spread of 0.18 eV. By axis, it is first reached at 1.53 eV across c and 1.71 eV along c.", "Up to 8 eV, the mean ε₂, smoothed by 0.1 eV, has a peak of 14 at 3.8 eV.", "Light of 589 nm lies above the direct gap, so the index there is the real part of a complex one, which we haven't tested and which can change fast with the wavelength. The mean index doesn't rise from 656 nm to 486, where it is 4.05 and 4.04, so it has no Abbe number.", "Sunlight (AM1.5G) offers 35.1 mA/cm² above the band gap of 1.33 eV, of which a film 500 nm thick on a mirror, with no reflection at its front, absorbs 27.8. With only the radiative loss of a perfect absorber with that gap, a film's efficiency would be 26.4%.", "Without the coupling, by the same functional and shift, absorption would reach 1 per μm at 1.76 eV, which is 0.17 eV above its band gap of 1.59 eV; the spread between polarisations would be 0.17 eV; at 589 nm the absorption would be 11 per μm and the index 4.24; a film's efficiency would be 26.1%."]}, "run_times": {"this_property": ["r²SCAN single point, 2 runs (14 atoms): 12 s (3×3×3 k-mesh) and 27 s (96 k-points) on 4 vCPUs (AMD EPYC).", "r²SCAN single point with band energies (14 atoms, 3×3×3 k-mesh, bands at 34 k-points): 14 s on 16 vCPUs (AMD EPYC).", "r²SCAN single point with band energies (14 atoms, 3×3×3 k-mesh, bands at 20 k-points): 35 s on 4 vCPUs (AMD EPYC).", "HSE06 single point with band energies (14 atoms, 32 k-points, bands at 1 k-point): 46 s on 16 vCPUs (AMD EPYC).", "r²SCAN+SOC single point with band energies (14 atoms, 3×3×3 k-mesh, with a search for the band edges over many further k-points): 26 s on 16 vCPUs (AMD EPYC).", "r²SCAN+SOC single point with independent-particle optics (14 atoms, 32 k-points, 864-point k-mesh for the optics, 478 bands): 12 min on 16 vCPUs (AMD EPYC).", "r²SCAN single point with independent-particle optics (14 atoms, 32 k-points, 864-point k-mesh for the optics, 239 bands): 1.9 min on 16 vCPUs (AMD EPYC).", "r²SCAN single point with independent-particle optics (14 atoms, 45 k-points, 239 bands, k·p interpolation between the k-points): 2.3 min on 4 vCPUs (AMD EPYC).", "Together these used 4.4 vCPU-hours."]}}